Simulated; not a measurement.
{"formula": "RbIn2NpBr6", "space_group": "R3", "property": "Bader charges", "method": {"name": "r²SCAN+U (U = 1 eV on Np), with Bader's analysis of the density", "program": "our DFT code", "known_error": "In our tests on over 100 crystals, our DFT code's and VASP's mean charges of an element differed by 0.01 e in the median, and by about 0.3 e at most, in perchlorates, where our DFT code's match a calculation with all the electrons."}, "notes": ["A Bader charge is not an oxidation state: in a salt it's usually smaller, and in an alloy it also counts how the atoms share the space.", "Our own script averages the atoms' charges, and gives any maximum of the density on a bond between two like atoms of a non-metal or metalloid to those atoms.", "The values leave out spin–orbit coupling.", "The remaining notes are on the crystal's structure and ground state.", "The ground state's moments on neptunium are the spins alone, without the orbital moments that spin–orbit coupling brings. The real moments on neptunium, and their order, may be quite different, or they may vanish.", "r²SCAN+U can choose the wrong magnetic order, or give one to a crystal that really has none."], "caution": "The crystal's structure or ground state is in some doubt; see the notes after the results.", "values": {"mean_charges_e": {"Rb": 0.86, "In": 0.75, "Np": 1.99, "Br": -0.73}, "mean_basin_volumes_Å3": {"Rb": 29.1, "In": 34.0, "Np": 22.6, "Br": 43.4}}, "structure": {"cell": {"a": 8.285, "c": 20.694}, "sites": [["Rb", "3a", 0, 0, 0], ["In", "3a", 0, 0, 0.2094], ["In", "3a", 0, 0, 0.7205], ["Np", "3a", 0, 0, 0.5154], ["Br", "9b", 0.0658, 0.3459, 0.1092], ["Br", "9b", 0.0728, 0.681, 0.2756]], "relaxed_in": "r²SCAN+U (U = 1 eV on Np)", "starting_structure": "a calculated one from the Alexandria database"}, "ground_state": {"method": "r²SCAN+U", "program": "our DFT code", "energy_above_hull_meV_per_atom": 50, "magnetic_order": "ferromagnetic", "kind_of_order_is_decided_in_this_method": false}, "notes_on_the_results": {"notes": ["The basins leave out 7% of the cell, where the density is under 0.001 electrons per bohr³.", "The remaining notes are on the crystal's structure and ground state.", "The magnetic order is undecided, since the lowest states are too close to rank with confidence. The spins lie 8.3 Å or more apart and hardly couple, so they would be paramagnetic at all but the lowest temperatures.", "The gap depends on the order: in r²SCAN+U and on the same k-points, another state, with opposed spins and no net moment, has a gap that is 0.06 eV wider."]}, "run_times": {"this_property": ["Our DFT code, r²SCAN+U single point with Bader charges (10 atoms, 128 k-points, spin-polarised): 31 s on 16 vCPUs (Intel Xeon)."]}}